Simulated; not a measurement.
{"formula": "Zr3Cu2Si4", "space_group": "C2/m", "property": "orbital make-up of the electronic states", "method": {"name": "r²SCAN, with Löwdin's projections of the states", "program": "our DFT code", "known_error": "In our tests on 61 crystals, our DFT code and VASP agreed within 0.05 eV on a centre and 1 point on a share nine times in ten, but another choice of orbitals often changes a share by 10 to 60% of itself, and typically moves a centre by 0.1 eV, or by 0.3 for an early metal's d and 0.7 for a metal's p."}, "notes": ["Our DFT code projects the states on free atoms' orbitals, made orthogonal by Löwdin's method, and our own script averages over energy, so counts and shares are approximate.", "A shell's centre is the mean energy of the middle 80% of its filled states, over all its element's atoms, and its marks are the means around their 10% and 90% points. Its count includes its share of the bonds, so a formally empty shell has one too.", "Energies are from the Fermi level, and states are counted down to −12 eV, or −17 for Zr 4d and Si 3p. A shell may have gaps between its marks, so its centre is a mean and needn't be a level. Weight in a distant band can pull a mark far out, and the centre too.", "Densities of states are of both spins, and are converged to about 5%, except beside narrow peaks and in dips. Those at the Fermi level are averaged over about 0.1 eV, so beside a steep edge they take in its tail.", "The rest of the states lies in shells that aren't named, such as most elements' outer s, or in no orbital, as between the atoms. Most metals' empty p shells aren't projected on, so their neighbours' counts and shares take in part of that weight."], "structure": {"cell": {"a": 9.966, "b": 3.886, "c": 7.761, "beta": 109.39}, "sites": [["Zr", "2a", 0, 0, 0], ["Zr", "4i", 0.3774, 0, 0.3029], ["Cu", "4i", 0.3245, 0, 0.6642], ["Si", "4i", 0.0882, 0, 0.4134], ["Si", "4i", 0.2813, 0, 0.9337]], "relaxed_in": "r²SCAN", "starting_structure": "a calculated one from the Alexandria database"}, "values": {"filled_shells": {"Zr 4d": {"electrons_per_atom": 3.3, "centre_eV": -2.74, "lower_mark_eV": -7.3, "upper_mark_eV": -0.6}, "Cu 3d": {"electrons_per_atom": 9.7, "centre_eV": -4.47, "lower_mark_eV": -5.4, "upper_mark_eV": -3.0}, "Si 3p": {"electrons_per_atom": 3.0, "centre_eV": -4.19, "lower_mark_eV": -7.6, "upper_mark_eV": -1.7}}, "states_at_the_fermi_level_per_eV_per_atom": 0.21, "mean_states_per_eV_per_atom_in_ranges_from_the_fermi_level": {"−1.5 to 0 eV": 0.34, "−0.3 to 0 eV": 0.2, "0 to 0.3 eV": 0.3, "0 to 1.5 eV": 0.43}, "shares_at_the_fermi_level_percent": {"Zr 4d": 63, "Si 3p": 18, "Cu 3d": 6, "the rest": 13}, "states_at_the_fermi_level_per_eV_per_atom_of_its_element": {"Zr 4d": 0.4, "Cu 3d": 0.058, "Si 3p": 0.085}}, "ground_state": {"method": "r²SCAN", "program": "our DFT code", "energy_above_hull_meV_per_atom": 36, "magnetic_order": "none"}, "notes_on_the_results": {"notes": ["Within 1.5 eV of the Fermi level the density of states, per eV and atom and averaged over about 0.1 eV, is highest (0.49) at +1.45 eV. Within 1.5 eV of the Fermi level it is lowest (0.18) at −0.10 eV."]}, "run_times": {"this_property": ["Our DFT code, r²SCAN single point with density of states (9 atoms, 500 k-points, 2,916-point k-mesh for the density of states): 81 s on 16 vCPUs (Intel Xeon)."]}}